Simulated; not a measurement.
{"what": "The passage of one Cu atom through monolayer 1T-PtSe₂ with one Se vacancy in the upper face.", "series": ["Metals through monolayer 1T-PtSe₂ with one Se vacancy in the upper face (the metal changes)", "Cu through openings in monolayer 1T-PtSe₂ (the opening changes)", "Cu through sheets with one chalcogen vacancy in the upper face (the sheet changes)"], "method": "Plane-wave PAW DFT in our DFT code, with a smooth cutoff about 570 eV, Gaussian smearing of 0.01 eV, a dipole correction and a search for lower electronic states at each minimum and top. Structures, and every value that names no other method, are from r²SCAN+rVV10 on Γ alone, at its own lattice constant. The values of HSE06+rVV10, rev-vdW-DF2, RPBE are single points at those structures, and not their own minima or saddles. HSE06's rVV10 has our DFT code's own fitted damping. RPBE has no dispersion. Each value under energies includes the change that r²SCAN+rVV10 gave on a Γ-centred 3×3 k-mesh. The periodic cell is neutral, with one guest, and the sheet free-standing, with no substrate, metal film or field. Energies are static, with no zero-point or thermal terms, and with collinear spin and no spin–orbit coupling.", "search": "The learned potential PET-MAD-S 1.6 proposed the structures: it dropped the atom on up to ten spots of each face (or of one, where they're alike) and put it at 16 random places in the sheet, all within 2.7 Å of the defect's middle, and relaxed 12 ways through, of which 3 had their minima relaxed in DFT. The minima and tops given here were then relaxed in r²SCAN+rVV10, with every atom free and the cell fixed, the tops by a climbing elastic band. The atom was also dropped into the widest channel in r²SCAN+rVV10 itself. The path is the lowest over all those hops, which may be joined through copies by symmetry. Hops that looked far lower than the highest weren't climbed. No path was tried on which the atom stays behind in place of one of the sheet's, so a lower route may exist.", "lab_check": "The barriers are unchecked, as we found no measured one for a metal's passage through a known opening. Against related measurements, mostly on supported sheets or bulk crystals, r²SCAN+rVV10 missed two of our marks. Taking a top under the free atom's energy plus 0.3 eV as passable, it gave 4 of 5 reported outcomes (3 of them inferred with DFT's help), but not the only one that was blocked, Au at bilayer silica. For K on graphene it gave a binding 46% (0.46 eV) stronger, and a height just over 7% lower, than those on graphite, against marks of 25% and 7%. It met our marks on 6 bond lengths in graphene's holes (1.2% off on average; 4 are EXAFS fits of N-doped carbon powders) and on adatoms' sites and magnetism (5 of 6 right, but not Co's site).", "known_errors": "The search can miss a lower path or minimum. A second one, with other random starts and twice the effort, moved 5 of 58 random cases' barriers by over 0.1 eV: one down by 0.4 eV (53%), and four up by 8 to 14%. Another learned potential led DFT to a barrier over 0.1 eV lower in 2 of 27 (by 4 to 5%), and to such a deeper minimum in 1 of 28 (by 7% of its binding). Cells about twice as large moved 10 barriers by 0.05 eV on average (1.5% of their mean, but 45% of the smallest), and their binding energies by up to 7%, though the cases that depend most on the k-mesh weren't among them. In 4 cases VASP, on the same structures, differed by up to 0.02 eV in the barrier (at most 8%) and up to 0.13 eV in the binding energy (29% of that one).", "definitions": "A minimum counts if the guest has pulled none of the sheet's atoms from its place and lies within 3.5 Å of the defect's axis, or else only where no other was found. A landing is the lowest such one that an atom dropped from that side relaxed into, which can lie within the sheet, or at which the proposed paths stopped at over 1.8 Å from the middle on that side, if the way from there has the same top. A barrier is the path's top over that landing, so it leaves out the energy to get away again afterwards. The binding energy is the free atom's and the empty sheet's, less that of the deepest minimum that counts, which needn't lie on the path. A height is over the sheet's middle plane, as that lies about the atom. The solid metal is fcc Cu.", "empty_sheet": {"cell": "Pt16Se31", "unstrained_lattice_constant_A": 3.684, "faces_are_alike": false, "widest_straight_channel_radius_to_the_nuclei_A": 2.09, "cell_moment_muB": {"r²SCAN+rVV10": 0.0, "HSE06+rVV10": 0.0, "rev-vdW-DF2": 0.0, "RPBE": 0.0}, "highest_filled_and_lowest_empty_level_from_the_upper_vacuum_eV": {"r²SCAN+rVV10": [-5.75, -4.65], "HSE06+rVV10": [-5.93, -4.52]}, "about": "This is the lowest form that was found from starts near the plain cut. One whose atoms have hopped to other sites could be lower.", "largest_move_as_the_opening_relaxed_A": 0.09}, "free_atom_moment_muB": {"r²SCAN+rVV10": 1.0, "HSE06+rVV10": 1.0, "rev-vdW-DF2": 1.0, "RPBE": 1.0}, "outcome": "The highest hop stays outside the sheet, on one face, so the crossing itself is easier than the barrier.", "energies": {"barrier_from_above_eV": {"r²SCAN+rVV10": 1.71, "HSE06+rVV10": 1.61, "rev-vdW-DF2": 1.49, "RPBE": 1.31}, "barrier_from_below_eV": {"r²SCAN+rVV10": 0.93, "HSE06+rVV10": 0.95, "rev-vdW-DF2": 0.73, "RPBE": 0.72}, "binding_energy_eV": {"r²SCAN+rVV10": 3.77, "HSE06+rVV10": 3.33, "rev-vdW-DF2": 3.22, "RPBE": 2.52}, "top_over_the_free_atom_eV": {"r²SCAN+rVV10": -2.07, "HSE06+rVV10": -1.73, "rev-vdW-DF2": -1.73, "RPBE": -1.21}, "deepest_minimum_over_the_solid_metal_eV": {"r²SCAN+rVV10": 0.36}, "top_over_the_solid_metal_eV": {"r²SCAN+rVV10": 2.07}, "deepest_minimum_over_an_adatom_on_the_perfect_sheet_eV": {"r²SCAN+rVV10": -1.66, "HSE06+rVV10": -1.62, "rev-vdW-DF2": -1.49, "RPBE": -1.32}, "top_over_an_adatom_on_the_perfect_sheet_eV": {"r²SCAN+rVV10": 0.05, "HSE06+rVV10": -0.01, "rev-vdW-DF2": 0.01, "RPBE": -0.01}}, "agreement": {"barrier_from_above": "The 4 functionals span 0.40 eV (23% of r²SCAN+rVV10's value), and agree on the sign.", "binding_energy": "The 4 functionals span 1.25 eV (33% of r²SCAN+rVV10's value), and agree on the sign.", "top_over_the_free_atom": "The 4 functionals span 0.86 eV (42% of r²SCAN+rVV10's value), and agree on the sign."}, "rates": {"about": "log₁₀ of the passages a second of an atom at the upper landing, by Arrhenius's law with an assumed, and not calculated, attempt frequency of 10¹³ per second. It leaves out getting away on the far side, and the atom's leaving by easier ways.", "at_100_C": {"r²SCAN+rVV10": -10.1, "HSE06+rVV10": -8.7, "rev-vdW-DF2": -7.1, "RPBE": -4.7, "spread_in_decades": 5.4}, "at_400_C": {"r²SCAN+rVV10": 0.2, "HSE06+rVV10": 0.9, "rev-vdW-DF2": 1.8, "RPBE": 3.2, "spread_in_decades": 3.0}}, "landing_from_above": {"height_A": 1.23, "nearest_neighbours_A": {"Pt": [2.45, 2.46, 2.46]}, "guest_hirshfeld_moment_muB": 0.14, "guest_bader_charge_e": 0.39, "largest_move_of_a_sheet_atom_A": 0.18, "cell_moment_muB": {"r²SCAN+rVV10": 1.0, "HSE06+rVV10": 1.0, "rev-vdW-DF2": 1.0, "RPBE": 1.0}, "highest_filled_and_lowest_empty_level_from_the_upper_vacuum_eV": {"r²SCAN+rVV10": [-4.92, -4.68], "HSE06+rVV10": [-5.23, -4.6]}}, "landing_from_below": {"height_A": -2.2, "nearest_neighbours_A": {"Se": [2.27, 2.5, 2.5], "Pt": [2.5]}, "guest_hirshfeld_moment_muB": 0.07, "guest_bader_charge_e": 0.46, "sheet_bonds_opened": ["Pt–Se from 2.52 to 3.49 Å"], "largest_move_of_a_sheet_atom_A": 0.67, "cell_moment_muB": {"r²SCAN+rVV10": 1.0, "HSE06+rVV10": 1.0, "rev-vdW-DF2": 1.0, "RPBE": 1.0}, "highest_filled_and_lowest_empty_level_from_the_upper_vacuum_eV": {"r²SCAN+rVV10": [-5.36, -5.08], "HSE06+rVV10": [-5.6, -5.01]}}, "top_of_the_path": {"height_A": -2.62, "nearest_neighbours_A": {"Se": [2.29, 2.29], "Pt": [2.71]}, "guest_hirshfeld_moment_muB": 0.12, "guest_bader_charge_e": 0.39, "largest_move_of_a_sheet_atom_A": 0.09, "cell_moment_muB": {"r²SCAN+rVV10": 1.0, "HSE06+rVV10": 1.0, "rev-vdW-DF2": 1.0, "RPBE": 1.0}, "about_the_moments": "On the finer k-mesh r²SCAN+rVV10 gives the cell 0.78 μB, so these moments, and the splitting of any levels, come partly from the coarser one.", "highest_filled_and_lowest_empty_level_from_the_upper_vacuum_eV": {"r²SCAN+rVV10": [-4.96, -4.78], "HSE06+rVV10": [-5.04, -4.72]}, "energy_of_bending_the_sheet_alone_eV": 0.13}, "path": {"about": "From above to below, in r²SCAN+rVV10, without the finer mesh. Energies count from the landing from above, and the images' include the smearing's entropy.", "steps": [{"minimum_eV": 0.0, "height_A": 1.23, "nearest_neighbours_A": {"Pt": [2.45, 2.46, 2.46]}}, {"hop": "climbed", "top_eV": 1.48, "images_height_A": [1.23, 0.83, 0.15, -0.43, -1.14, -1.6, -2.52], "images_eV": [0.0, 0.31, 0.97, 1.15, 1.36, 1.48, 1.32], "images_cell_moment_muB": [1.0, 1.0, 1.0, 1.0, 1.0, 1.0, 1.0]}, {"minimum_eV": 1.32, "height_A": -2.52, "nearest_neighbours_A": {"Se": [2.39, 2.39, 2.39]}}, {"hop": "climbed", "top_eV": 1.57, "images_height_A": [-2.52, -2.67, -2.62, -2.5, -2.39, -2.2], "images_eV": [1.32, 1.51, 1.57, 1.36, 1.01, 0.8], "images_cell_moment_muB": [1.0, 1.0, 1.0, 1.0, 1.0, 1.0]}, {"minimum_eV": 0.8, "height_A": -2.2, "nearest_neighbours_A": {"Se": [2.27, 2.5, 2.5], "Pt": [2.5]}}], "crosses_this_far_from_the_axis_A": 0.0, "higher_paths_tops_eV": [1.73, 1.73]}, "structures": {"about": "Cartesian positions in Å, from r²SCAN+rVV10, of the guest and of 24 of the sheet's atoms about its way.", "cell": [[14.737, 0.0, 0.0], [-7.368, 12.763, 0.0], [0.0, 0.0, 17.0]], "empty": ["Pt -1.81 1.04 -0.08", "Se -1.84 -1.06 -1.37", "Se -1.80 3.12 1.31", "Se -3.71 2.14 -1.32", "Pt 1.83 -5.30 0.03", "Pt 0.00 -2.09 -0.08", "Se 1.81 -3.12 1.31", "Se 0.00 -4.29 -1.31", "Pt 1.81 1.04 -0.08", "Se 3.61 0.00 1.31", "Se 1.84 -1.06 -1.37", "Pt 0.00 4.24 -0.02", "Se 1.80 3.13 1.31", "Se 0.00 2.12 -1.37", "Pt 3.67 -2.12 -0.02", "Se 3.67 -4.26 -1.32", "Se 5.52 -1.05 -1.32", "Se 3.71 2.14 -1.32", "Se -3.61 0.00 1.31", "Se -5.52 -1.05 -1.32", "Pt -1.83 -5.30 0.03", "Pt -3.67 -2.12 -0.02", "Se -1.81 -3.12 1.31", "Se -3.67 -4.26 -1.32"], "landing_from_above": ["Cu 0.00 -0.02 1.20", "Pt -1.81 1.09 -0.05", "Se -1.83 -1.05 -1.35", "Se -1.81 3.17 1.32", "Se -3.74 2.15 -1.33", "Pt 1.84 -5.33 0.00", "Pt 0.00 -2.13 -0.06", "Se 1.80 -3.17 1.29", "Se 0.00 -4.43 -1.43", "Pt 1.81 1.09 -0.05", "Se 3.60 0.00 1.33", "Se 1.83 -1.05 -1.35", "Pt 0.00 4.27 -0.01", "Se 1.80 3.17 1.32", "Se 0.00 2.16 -1.37", "Pt 3.67 -2.12 -0.01", "Se 3.68 -4.25 -1.32", "Se 5.52 -1.05 -1.31", "Se 3.74 2.15 -1.33", "Se -3.61 0.00 1.33", "Se -5.52 -1.05 -1.31", "Pt -1.84 -5.33 0.00", "Pt -3.66 -2.12 -0.01", "Se -1.80 -3.17 1.29", "Se -3.68 -4.25 -1.32"], "landing_from_below": ["Cu 0.00 -2.56 -2.16", "Pt -1.82 1.10 -0.04", "Se -1.77 -1.05 -1.27", "Se -1.80 3.16 1.35", "Se -3.71 2.16 -1.30", "Pt 1.83 -5.32 -0.08", "Pt 0.00 -1.94 0.26", "Se 1.81 -3.20 1.32", "Se 0.00 -4.79 -1.74", "Pt 1.82 1.10 -0.04", "Se 3.61 0.01 1.33", "Se 1.77 -1.05 -1.27", "Pt 0.00 4.28 0.01", "Se 1.80 3.16 1.35", "Se 0.00 2.16 -1.33", "Pt 3.66 -2.13 0.00", "Se 3.68 -4.23 -1.35", "Se 5.51 -1.05 -1.31", "Se 3.71 2.16 -1.30", "Se -3.61 0.01 1.33", "Se -5.51 -1.05 -1.31", "Pt -1.83 -5.32 -0.08", "Pt -3.66 -2.13 0.00", "Se -1.81 -3.20 1.32", "Se -3.68 -4.23 -1.35"], "top_of_the_path": ["Cu 0.00 -1.40 -2.70", "Pt -1.81 1.07 -0.11", "Se -1.87 -1.01 -1.43", "Se -1.80 3.11 1.30", "Se -3.73 2.16 -1.33", "Pt 1.84 -5.30 0.02", "Pt 0.00 -2.08 -0.08", "Se 1.79 -3.12 1.29", "Se 0.00 -4.30 -1.35", "Pt 1.81 1.07 -0.11", "Se 3.60 0.00 1.29", "Se 1.87 -1.01 -1.43", "Pt 0.00 4.24 -0.01", "Se 1.80 3.11 1.30", "Se 0.00 2.13 -1.40", "Pt 3.70 -2.15 0.00", "Se 3.69 -4.27 -1.31", "Se 5.54 -1.07 -1.31", "Se 3.73 2.16 -1.33", "Se -3.60 0.00 1.29", "Se -5.54 -1.07 -1.31", "Pt -1.84 -5.30 0.02", "Pt -3.70 -2.15 0.00", "Se -1.79 -3.12 1.29", "Se -3.69 -4.27 -1.31"]}, "run_times": ["relaxation with r²SCAN+rVV10 in our DFT code (3 atoms): 9 s on 8 vCPUs (AMD EPYC).", "starting structures, relaxed by the learned potential PET-MAD-S 1.6 (47 atoms): 26 s on 4 vCPUs (AMD EPYC).", "r²SCAN+rVV10 relaxations in our DFT code, with searches for lower electronic states, 25 runs (47 to 48 atoms): 102 to 252 s each on 16 vCPUs (AMD EPYC).", "a search for resting places and paths, by the learned potential PET-MAD-S 1.6 (48 atoms): 514 s on 8 vCPUs (AMD EPYC).", "r²SCAN+rVV10 climbing elastic band in our DFT code, with a search for lower electronic states at its top, 7 runs (48 atoms): 727 to 1,653 s each on 16 vCPUs (AMD EPYC).", "single points in our DFT code, with searches for lower electronic states, by r²SCAN+rVV10, rev-vdW-DF2, RPBE, 5 runs (1 to 48 atoms): 47 to 1,954 s each on 16 vCPUs (AMD EPYC).", "HSE06+rVV10 single point in our DFT code, started from r²SCAN+rVV10's, with searches for lower electronic states, 5 runs (1 to 48 atoms): 24 to 67 s each on one H200.", "single points in our DFT code, with searches for lower electronic states, by r²SCAN+rVV10 (47 atoms): 97 s on 16 vCPUs (AMD EPYC).", "r²SCAN+rVV10 relaxation of the solid metal in our DFT code (1 atoms): 9 s on 8 vCPUs (AMD EPYC)."]}